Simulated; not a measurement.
{"formula": "Rb3Bi2Cl6F3", "space_group": "P-3m1", "property": "Bader charges", "method": {"name": "r²SCAN+rVV10, with Bader's analysis of the density", "program": "our DFT code", "known_error": "In our tests on over 100 crystals, our DFT code's and VASP's mean charges of an element differed by 0.01 e in the median, and by about 0.3 e at most, in perchlorates, where our DFT code's match a calculation with all the electrons."}, "notes": ["A Bader charge is not an oxidation state: in a salt it's usually smaller, and in an alloy it also counts how the atoms share the space.", "Our own script averages the atoms' charges, and gives any maximum of the density on a bond between two like atoms of a non-metal or metalloid to those atoms.", "The values leave out spin–orbit coupling.", "The remaining notes are on the crystal's structure and ground state.", "Without spin–orbit coupling, the gap in r²SCAN+rVV10 of a compound of Pb, Bi or Po can be far wider than the real one, as it is in PbTe and Bi₂Te₃.", "With spin–orbit coupling a gap in r²SCAN+rVV10 is usually too narrow, so it needn't be nearer the real one than the gap without."], "structure": {"cell": {"a": 7.141, "c": 8.57}, "sites": [["Rb", "1a", 0, 0, 0], ["Rb", "2d", "1/3", "2/3", 0.3636], ["Bi", "2d", "1/3", "2/3", 0.8637], ["Cl", "6i", 0.1648, 0.8352, 0.6822], ["F", "3e", 0.5, 0, 0]], "relaxed_in": "r²SCAN+rVV10", "starting_structure": "a calculated one, made by putting other elements into a structure from the Materials Project or the Crystallography Open Database and relaxing it with the learned potential PET-OMat"}, "values": {"mean_charges_e": {"Rb": 0.89, "Bi": 1.91, "Cl": -0.68, "F": -0.81}, "mean_basin_volumes_Å3": {"Rb": 29.2, "Bi": 19.5, "Cl": 32.2, "F": 19.2}}, "ground_state": {"method": "r²SCAN+rVV10", "program": "our DFT code", "energy_above_hull_meV_per_atom": 70, "magnetic_order": "none"}, "run_times": {"this_property": ["Our DFT code, r²SCAN+rVV10 single point with Bader charges (14 atoms, 135 k-points): 35 s on 4 vCPUs (Intel Xeon)."]}}